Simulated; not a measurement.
{"formula": "SrMgSn2", "space_group": "P4/mmm", "property": "plasma frequency and Fermi velocity", "method": {"name": "r²SCAN", "program": "The DFT code and BoltzTraP2 26.3.1", "known_error": "In our tests on 28 metals, its plasma frequencies missed the measured ones by 13% in the median and were mostly too high, most of all in the magnets Fe and FeSn, at 1.7 and 2.6 times the measured."}, "notes": ["BoltzTraP2 interpolated the bands from 2940 irreducible k-points. The sums over the Fermi surface are at 300 K, without spin–orbit coupling. The plasma frequency is Drude's, unscreened. All electrons are taken to have one mean free path λ, which isn't calculated. Correlations that make electrons heavier are left out."], "structure": {"cell": {"a": 4.883, "c": 4.626}, "sites": [["Sr", "1a", 0, 0, 0], ["Mg", "1c", 0.5, 0.5, 0], ["Sn", "2e", 0, 0.5, 0.5]], "relaxed_in": "r²SCAN", "starting_structure": "a calculated one from the Alexandria database"}, "values": {"plasma_frequency_eV": 6.02, "rms_fermi_velocity_1e5_m_per_s": 9.95, "resistivity_times_mean_free_path_1e-16_ohm_m2": 14.3, "lowest_plasma_frequency_eV": 5.48, "highest_plasma_frequency_eV": 6.27, "resistivity_times_mean_free_path_along_best_axis_1e-16_ohm_m2": 13.8, "resistivity_times_mean_free_path_along_worst_axis_1e-16_ohm_m2": 15.5}, "ground_state": {"method": "r²SCAN", "program": "dft", "energy_above_hull_meV_per_atom": 166, "magnetic_order": "none"}, "notes_on_the_results": {"notes": ["The plasma frequency is 6.27 eV in the ab plane and 5.48 along c, with a root mean square of 6.02. On their own k-mesh, these sums have 0.39 states per eV and atom at the Fermi level.", "The resistivity times λ is 13.8 × 10⁻¹⁶ Ω m² in the ab plane and 15.5 along c, with a harmonic mean of 14.3."]}, "run_times": {"this_property": ["r²SCAN single point with band energies, 7 runs (4 atoms, 384 k-points): from 5 s (bands at 75 k-points) to 20 s (bands at 320 k-points) on 4 vCPUs, summing to 89 s.", "r²SCAN single point with band energies, 2 runs (4 atoms, 384 k-points): 5 s (bands at 1,152 k-points) and 31 s (bands at 2,940 k-points) on 16 vCPUs.", "BoltzTraP2, band interpolation and Boltzmann transport, 5 runs (4 atoms, 4 bands): from 8 s (75 irreducible k-points) to 57 s (2,940 irreducible k-points) on 4 vCPUs (Intel Xeon), summing to 94 s.", "Together these used 22 vCPU-minutes."]}}